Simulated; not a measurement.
{"formula": "LaPd3Si", "space_group": "P4mm", "property": "electric field gradients and quadrupole couplings", "method": {"name": "r²SCAN", "program": "our DFT code", "known_error": "In our tests on 74 crystals, 83 quadrupole couplings of various elements lay typically 10% from the measured ones, and within 25% four times in five, though small ones can be far off."}, "notes": ["The gradients are for atoms at rest. Vzz is the tensor's principal value of largest size. A coupling is the size of eQVzz/h, for the isotope's tabulated quadrupole moment Q (Stone, IAEA, INDC(NDS)-0833, 2021). A site's number counts its element's sites in the structure's order."], "caution": "Some of these results are doubtful; see the notes after them.", "structure": {"cell": {"a": 4.207, "c": 5.318}, "sites": [["La", "1a", 0, 0, 0], ["Pd", "1b", 0.5, 0.5, 0.1469], ["Pd", "2c", 0.5, 0, 0.4909], ["Si", "1b", 0.5, 0.5, 0.7044]], "relaxed_in": "r²SCAN", "starting_structure": "a calculated one, made by putting other elements into a structure from the Materials Project or the Crystallography Open Database and relaxing it with the learned potential PET-OMat"}, "values": {"sites": {"La": {"Vzz_1e21_V_per_m2": -1.4, "asymmetry": 0.0, "Vzz_axis": "along c", "isotope": "139La", "quadrupole_coupling_size_MHz": 6.99, "highest_NQR_line_MHz": 1.5}, "Pd1": {"Vzz_1e21_V_per_m2": -13.6, "asymmetry": 0.0, "isotope": "105Pd", "quadrupole_coupling_size_MHz": 218, "highest_NQR_line_MHz": 65.3}, "Pd2": {"Vzz_1e21_V_per_m2": 3.92, "asymmetry": 0.51, "isotope": "105Pd", "quadrupole_coupling_size_MHz": 62.5, "highest_NQR_line_MHz": 17.9}, "Si": {"Vzz_1e21_V_per_m2": -1.1, "asymmetry": 0.0}}}, "ground_state": {"method": "r²SCAN", "program": "our DFT code", "energy_above_hull_meV_per_atom": 0, "magnetic_order": "none"}, "notes_on_the_results": {"notes": ["The gradient at Pd1 and Pd2 is what is left of large parts that cancel. In our repeats of gradients over 0.3 × 10²¹ V/m² that passed our other checks, our DFT code's and VASP's sizes differed by over a quarter at 3 of 36 sites of Pd and 12 of 55 of Pt.", "At Pd1, Pd2 and Si, a coarser mesh of k-points may change the gradient by up to a quarter, or by 0.04 × 10²¹ V/m² where it is small."]}, "run_times": {"this_property": ["Our DFT code, r²SCAN single point with electric field gradients, 2 runs (5 atoms): 25 s (1,936 k-points) and 39 s (4,312 k-points) on 4 vCPUs (AMD EPYC)."]}}